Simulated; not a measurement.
{"formula": "Y2Fe2O7", "space_group": "Fd-3m", "property": "Bader charges", "method": {"name": "r²SCAN+U (U = 2.5 eV on Fe), with Bader's analysis of the density", "program": "our DFT code", "known_error": "In our tests on over 100 crystals, our DFT code's and VASP's mean charges of an element differed by 0.01 e in the median, and by about 0.3 e at most, in perchlorates, where our DFT code's match a calculation with all the electrons."}, "notes": ["Sites are numbered by element in the order of the structure's list, and are given only where an element's atoms differ by 0.05 e or more.", "A Bader charge is not an oxidation state: in a salt it's usually smaller, and in an alloy it also counts how the atoms share the space.", "Our own script averages the atoms' charges, and gives any maximum of the density on a bond between two like atoms of a non-metal or metalloid to those atoms.", "Electrons between the atoms, as in an electride, count as an atom's unless the density has a maximum there.", "The remaining notes are on the crystal's structure and ground state.", "r²SCAN+U can choose the wrong magnetic order, or give one to a crystal that really has none."], "caution": "The crystal's structure or ground state is in some doubt; see the notes after the results.", "structure": {"origin_choice": 2, "cell": {"a": 10.019}, "sites": [["Y", "16c", 0, 0, 0], ["Fe", "16d", 0.5, 0.5, 0.5], ["O", "8a", 0.125, 0.125, 0.125], ["O", "48f", 0.4192, 0.125, 0.125]], "relaxed_in": "r²SCAN+U (U = 2.5 eV on Fe)", "starting_structure": "a calculated one from the Materials Project"}, "values": {"mean_charges_e": {"Y": 2.26, "Fe": 2.0, "O": -1.22}, "charges_of_unlike_sites_e": {"O1": -1.44, "O2": -1.18}, "mean_basin_volumes_Å3": {"Y": 11.9, "Fe": 7.0, "O": 12.5}}, "ground_state": {"method": "r²SCAN+U", "program": "our DFT code", "energy_above_hull_meV_per_atom": 33, "magnetic_order": "ferromagnetic"}, "notes_on_the_results": {"notes": ["The remaining notes are on the crystal's structure and ground state.", "The Fe ions lie on a symmetry axis and, by a rough count from the net moment, may have their d level partly filled, and no run started from a Jahn–Teller distortion that alternates from ion to ion. So r²SCAN+U could have missed a gap that needs such a distortion, or an order of the orbitals or charges.", "The crystal comes out as a metal with its U, which suits insulators: a U favours moments, and an order of charges or orbitals that would open a gap can be missed."]}, "run_times": {"this_property": ["Our DFT code, r²SCAN+U single point with Bader charges (22 atoms, 8×8×8 k-mesh, spin-polarised): 29 s on 16 vCPUs (AMD EPYC)."]}}